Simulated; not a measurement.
{"step": "CCHOH* → CHC* + OH*", "face": "Ru(0001)", "about": "Part of a network of reactions for the thermal atomic layer deposition of Ru on itself. The slab was cut from the crystal at rev-vdW-DF2's lattice (a = 2.711, c = 4.276 Å), and is 6.4 Å thick, with its lowest 50% of atoms held. In rev-vdW-DF2's tests of this slab with Cl, CO and an adatom, a finer k-mesh than the energies' moved an energy of adsorption by up to 0.01 eV (0.5%), a wider cell (where the site was the same) by 0.01 eV (0.6%), and more held layers by 0.07 eV (3.3%), where the percentages are of those energies' mean size.", "method": "Plane-wave PAW DFT in our DFT code. rev-vdW-DF2 made the structures and vibrations, from starts that learned potentials proposed, and r²SCAN+rVV10, optB88-vdW and RPBE are single points on those structures. optB88-vdW is close kin to rev-vdW-DF2, so their agreement shows little, and RPBE has no dispersion, so it binds large fragments too weakly. A star marks what is adsorbed. Each fragment is alone in its cell on a clean face, where a film that grows is crowded and rough. Energies are electronic, with no zero-point energy unless they say so. The slab is Ru64, with its lowest 32 atoms held, in a cell of 1.02 nm² by 22.5 Å, with a dipole correction. Its k-mesh is 2×2 shifted for structures and 3×3 shifted for energies, which are extrapolated from a Gaussian smearing of 0.2 eV. Each energy had a search for lower electronic states. rev-vdW-DF2's also tested for a magnet, and the other methods have spin only where it found one. Wavenumbers are with the slab held still, so by the reduced mass the stretch of a bond to one of its atoms is too low, by up to about half where that atom is much the lighter. Reactants and products are each at their lowest found, and apart, from runs that aren't among those timed here. Atoms count as bonded within 1.22 times the sum of their covalent radii plus 0.1 Å, and hollows of different stacking aren't told apart.", "search": "The learned potential PET-MAD began 18 scans and 40 guesses with the bonds half made, and refined the lowest, which it also tried at 24 other places. Another learned potential climbed from 32 copies of the lowest tops. DFT tried 2 of the lowest paths, and a lower one may exist. Moves between sites and conformers are taken to be faster than the step. One calculator jumped between all these structures, which is the likely cause of any warning on its trajectory's energy.", "known_errors": ["Against 15 barriers of small molecules on Ru, Rh, Ir and NiAl, derived from measurements (three are those of functionals that match molecular beams, one of them RPBE), the mean absolute error was 0.41 eV (46% of the mean size) in rev-vdW-DF2, 0.50 (55%) in r²SCAN+rVV10, 0.35 (39%) in optB88-vdW and 0.16 (18%) in RPBE. On average rev-vdW-DF2 put the 7 from the gas 0.56 eV (77%) too low, the 5 splittings on the surface 0.29 eV (31%) too low and the 3 recombinations 0.28 eV (22%) too high. In rev-vdW-DF2, 29 differences between them of over 0.2 eV (0.87 on average) were 58% off, and 86% had the right sign. So rev-vdW-DF2 missed our pass mark (0.2 eV and 25%, with differences under 50% off and 85% right in sign). RPBE met it. Trends between faces are barely tested. No measured case had a halogen, a precursor or a large ligand, or was on Mo or a silicide.", "A random 162 steps were searched again on PET-MAD alone, about three times as hard and from another seed. In rev-vdW-DF2 its top was over 0.1 eV lower (about 14% of a typical barrier) in 24, and that much higher in 11. Only 10 of the lower ones were converged saddles that lead to the products, and those were at most 0.5 eV lower.", "As a test of the program alone, VASP made r²SCAN+rVV10 single points on the same structures for 1099 steps of smaller fragments without spin. Its barriers differed from our DFT code's by a mean 0.004 eV (0.6% of their mean size), and by at most 0.03."], "outcome": "The top is a saddle that was converged on DFT's forces, with a negative curvature along its mode. DFT relaxations from its two sides gave the structures before and after it. Those could stop at 0.05 eV/Å, so either may be a shelf and no true minimum.", "top_above_the_reactants_eV": {"rev-vdW-DF2": 0.67, "r²SCAN+rVV10": 0.65, "optB88-vdW": 0.65, "RPBE": 0.86, "range": "0.21 eV, 30% of their mean size (0.02 eV without RPBE)"}, "reaction_energy_eV": {"rev-vdW-DF2": -0.53, "r²SCAN+rVV10": -0.71, "optB88-vdW": -0.47, "RPBE": -0.22, "range": "0.49 eV, 102% of their mean size (0.24 eV without RPBE)", "signs": "agree"}, "rates": {"about": "By transition-state theory, at kT/h over the highest in free energy of the top and the two sides, with no tunnelling, diffusion or count of equivalent paths. Where two fragments meet, a constant is per site, and is to be multiplied by both coverages. The adsorbate's atoms vibrate harmonically on a rigid slab, with imaginary modes and those under 50 cm⁻¹ raised to that, which understates the entropy of what is loosely bound.", "°C": [200, 300, 400], "forward": {"rev-vdW-DF2_zero_point_change_to_the_top_eV": -0.11, "rev-vdW-DF2_prefactor_over_the_top_at_300_°C_per_s": "3.6e+12", "log10_rate_constant_per_s": {"rev-vdW-DF2": [6.5, 7.6, 8.4], "r²SCAN+rVV10": [6.7, 7.8, 8.6], "optB88-vdW": [6.7, 7.8, 8.6], "RPBE": [4.4, 5.9, 7.0], "range": [2.3, 1.9, 1.6], "range_without_RPBE": [0.2, 0.2, 0.2]}}, "backward": {"rev-vdW-DF2_zero_point_change_to_the_top_eV": 0.01, "rev-vdW-DF2_prefactor_over_the_top_at_300_°C_per_s": "7.1e+12", "log10_rate_constant_per_s": {"rev-vdW-DF2": [-0.1, 2.2, 3.8], "r²SCAN+rVV10": [-1.7, 0.9, 2.7], "optB88-vdW": [0.9, 3.0, 4.4], "RPBE": [1.3, 3.3, 4.7], "range": [3.0, 2.4, 2.0], "range_without_RPBE": [2.6, 2.1, 1.7]}}}, "in_rev-vdW-DF2": {"apart": {"CCHOH*": "C to 3 Ru; C to 1 Ru", "CHC*": "C to 3 Ru (×2)", "OH*": "O to 3 Ru"}, "along_the_path": {"before": {"eV_against_the_top_on_the_structures_mesh": -0.59, "parting_C2–O4_Å": 1.46, "bonded": "C to 3 Ru; C to 1 Ru; O to 1 Ru"}, "top": {"eV_against_the_top_on_the_structures_mesh": 0.0, "parting_C2–O4_Å": 2.13, "bonded": "C to 3 Ru; C to 1 Ru; O to 1 Ru"}, "after": {"eV_against_the_top_on_the_structures_mesh": -1.15, "parting_C2–O4_Å": 4.59, "bonded": "C to 3 Ru (×2); O to 3 Ru"}}, "at_the_top": {"bonds_to_the_slab_Å": {"C1–Ru(s)": [2.02, 2.04, 2.13], "C2–Ru(s)": [2.04], "O4–Ru(s)": [2.05]}, "own_bonds_Å": {"C1–C2": 1.36, "C2–H3": 1.09, "O4–H5": 0.98}, "bader_charge_e": -0.88, "bader_charges_e": {"C1": -0.46, "C2": -0.12, "H3": 0.14, "O4": -0.96, "H5": 0.53}, "work_function_eV": {"clean": 5.3, "with_it": 4.99}, "d_band_centre_of_the_bonded_atoms_when_clean_eV": -1.46, "largest_move_of_a_slab_atom_Å": 0.12, "wavenumbers_cm-1": "286i 122 201 295 401 425 454 472 507 749 757 840 1300 3157 3580", "structure_Å": "C1 0.00 0.00 1.30; C2 -0.19 1.17 1.97; H3 -0.07 1.58 2.97; O4 -2.29 1.56 2.07; H5 -2.67 0.73 2.43; Ru(s) -1.38 -0.78 0.04; Ru(s) 0.06 1.71 0.03; Ru(s) 1.46 -0.74 0.09; Ru(s) -2.64 1.66 0.06"}}, "run_times": ["a search for a fragment's poses with the learned potential PET-MAD (69 atoms): 382 s on 16 vCPUs (AMD EPYC).", "a search for a step's saddles with the learned potential PET-MAD (69 atoms): 549 s on 16 vCPUs (AMD EPYC).", "rev-vdW-DF2 search for a saddle and its ends in our DFT code, with the learned potential PET-MAD choosing the steps (69 atoms): 671 s on 16 vCPUs (AMD EPYC).", "rev-vdW-DF2 relaxation of a slab in our DFT code (64 atoms): 29 s on 16 vCPUs (AMD EPYC).", "rev-vdW-DF2 single point on a slab in our DFT code, with a search for lower electronic states, 3 runs (64 to 69 atoms): 16 to 310 s each on 16 vCPUs (AMD EPYC).", "r²SCAN+rVV10 single point on a slab in our DFT code, with a search for lower electronic states, 2 runs (64 to 69 atoms): 130 to 152 s each on 16 vCPUs (AMD EPYC).", "optB88-vdW single point on a slab in our DFT code, with a search for lower electronic states, 2 runs (64 to 69 atoms): 32 to 43 s each on 16 vCPUs (AMD EPYC).", "RPBE single point on a slab in our DFT code, with a search for lower electronic states, 2 runs (64 to 69 atoms): 24 to 51 s each on 16 vCPUs (AMD EPYC).", "searches for saddles and their ends with a learned potential, and not DFT (69 atoms): 23 s on one shared H100.", "rev-vdW-DF2 force constants of an adsorbate by finite differences in our DFT code (69 atoms): 429 s on 16 vCPUs (AMD EPYC)."]}